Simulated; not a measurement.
{"formula": "RbCaAsO4", "space_group": "Cmcm", "property": "band gap", "method": {"name": "HSE06, without phonons or spin–orbit coupling, but for the values that name the coupling", "program": "dft", "known_error": "In our tests on crystals other than halides to which it gave 4 to 6 eV, HSE06 missed 14 measured band gaps by 0.4 eV on average, nearly always too narrow, and 28 edges of absorption by as much, either way."}, "values": {"band_gap_eV": 5.56, "gap_type": "direct", "valence_top_at": "Γ", "conduction_bottom_at": "Γ", "least_direct_gap_eV": 5.56, "band_gap_with_spin_orbit_eV": 5.56}, "structure": {"cell": {"a": 5.822, "b": 9.82, "c": 7.715}, "sites": [["Rb", "4c", 0, 0.3225, 0.25], ["Ca", "4a", 0, 0, 0], ["As", "4c", 0, 0.6715, 0.25], ["O", "8f", 0, 0.2238, 0.578], ["O", "8g", 0.2385, 0.5686, 0.25]], "relaxed_in": "r²SCAN", "starting_structure": "a calculated one, made by putting other elements into a structure from the Materials Project or the Crystallography Open Database and relaxing it with the learned potential PET-OMat"}, "ground_state": {"method": "r²SCAN", "program": "dft", "energy_above_hull_meV_per_atom": 26, "band_gap_eV": 4.41, "magnetic_order": "none"}, "notes_on_the_results": {"notes": ["Spin–orbit coupling doesn't change the gap in r²SCAN on this structure, and so is taken not to change HSE06's."]}, "run_times": {"this_property": ["HSE06 single point with band energies (14 atoms, 24 k-points, bands at 3 k-points): 14 s on 16 vCPUs (Intel Xeon).", "r²SCAN+SOC single point with band energies (14 atoms, 48 k-points, with a search for the band edges over many further k-points): 6 s on 16 vCPUs (AMD EPYC).", "Together these used 5.3 vCPU-minutes.", "Of these, the runs added for a study of the band edges with spin–orbit coupling (methods run: r²SCAN+SOC) used 96 vCPU-seconds.", "A calculation may also rest on runs that weren't added for it."]}}